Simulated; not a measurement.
{"conductor": "TaN (WC type)", "boundary": "(32-51) twin boundary", "disorientation_deg": 52, "series": ["The resistance of grain boundaries in TaN (WC type): twins by 180° about the boundary's normal", "The resistance of the (32-51) twin boundary in WC type conductors"], "method": "Landauer transmission at zero bias between two semi-infinite perfect crystals, from plane-wave PAW DFT in our DFT code, in r²SCAN, PBEsol and LAK (the meta-GGA of Lebeda, Aschebrock and Kümmel), all on one structure. The junction's potential comes from a slab of 242 atoms, with about 25 Å or more of each crystal, k-points that span 57 Å or more, Fermi–Dirac occupations at 300 K and no search for lower electronic states. Each crystal's potential comes from a bulk run of its own. The plane waves fade out smoothly around 510 eV in r²SCAN, 480 eV in PBEsol and 570 eV in LAK. The conductance per area, G, is averaged over the electrons' energies at 300 K, with the atoms at rest, and is summed over 963 inequivalent k-points in r²SCAN, which the program refined. With G₁ and G₂ the perfect crystals' ballistic conductances, the specific resistance is 1/G − (1/G₁ + 1/G₂)/2, a formula that takes the arriving electrons' directions to be randomised. 1 fΩ m² is 10⁻¹⁵ Ω m². In r²SCAN, PBEsol and LAK we left out the program's second self-consistent run, at 300 K and on refined k-points.", "structure_found_by": "The clean boundary is flat, ordered and at 0 K. 1,431 trials on interatomic potentials, ranked by the learned potential PET-MAD, proposed its forms, at the crystal's own composition. r²SCAN relaxed the best in a periodic bicrystal, whose boundaries are about 14 Å apart, and this is the lowest that ended soundly, or the simplest that ties with it. It was then set between two perfect crystals at r²SCAN's lattice, which were held at the offset of that bicrystal's grains, and r²SCAN relaxed the 19 Å between them again, in a slab with about 7 Å or more of each.", "tests": "On 15 ordered grain boundaries in 11 conductors, 25 Å of each crystal in the slab changed the resistance by at most 0.5%. Relaxing a region about 10 Å thicker around each of those boundaries changed its resistance by at most 2%. As a second code, SIESTA with TBtrans repeated 200 of our smaller ordered boundaries in PBEsol, on the same structures and by the same formula. Of those, 95 had a guest, and 183 were drawn at random. It gave no result on 2 more. Our DFT code's whole resistance differed from SIESTA's by a median 1.3%, and by at most 20%.", "lab_check": "We found no usable measurement of the resistance of a boundary or fault in such a compound. On elemental metals' clean boundaries this method missed its lab check, as in earlier studies, since real polycrystals resisted up to several times as much.", "doubts": ["Some of these results are doubtful; see the notes after them."], "results": {"r²SCAN": {"specific_resistance_fOhm_m2": 147, "conductance_per_fOhm_m2": 0.005692, "perfect_crystal's_ballistic_conductance_per_fOhm_m2": 0.0344, "percent_of_channels_reflected": 83.5, "program's_estimate_of_the_k_sum's_error_in_the_conductance_percent": 1.0}, "PBEsol": {"specific_resistance_fOhm_m2": 94.3, "conductance_per_fOhm_m2": 0.008585, "perfect_crystal's_ballistic_conductance_per_fOhm_m2": 0.045, "percent_of_channels_reflected": 80.9, "program's_estimate_of_the_k_sum's_error_in_the_conductance_percent": 1.0}, "LAK": {"specific_resistance_fOhm_m2": 169, "conductance_per_fOhm_m2": 0.004902, "perfect_crystal's_ballistic_conductance_per_fOhm_m2": 0.0285, "percent_of_channels_reflected": 82.8, "program's_estimate_of_the_k_sum's_error_in_the_conductance_percent": 1.0}, "PBEsol+SOC": {"no_result": "It ran out of memory."}}, "range_across_methods_as_percent_of_their_mean": 54.7, "resistivity_that_one_such_boundary_across_a_line_every_10_nm_would_add_uOhm_cm": {"r²SCAN": 1470, "PBEsol": 943, "LAK": 1690}, "copper_calculated_likewise": {"boundary": "Σ5 (210)[001] symmetric tilt boundary", "specific_resistance_fOhm_m2": {"r²SCAN": 0.142, "PBEsol": 0.14, "LAK": 0.146}, "this_boundary's_over_that": {"r²SCAN": 1000, "PBEsol": 670, "LAK": 1200}}, "the_boundary": {"about": "In r²SCAN, for the clean boundary in the periodic bicrystal. A bond joins unlike atoms within 2.78 Å. An atom is disturbed if its neighbours lie, as a root mean square, over a tenth of the shortest bond from their places in either grain.", "lattice_constants_A": [2.937, 2.937, 2.885], "energy_J_m2": 2.971, "excess_volume_A3_per_A2": 0.41, "repeat's_area_A2": 37.7, "the_boundary's_plane_is": "no mirror or glide plane", "disturbed_atoms_per_nm2": 53.1, "net_bonds_missing_per_nm2": 18.6, "shortest_distances_A": {"bicrystal": {"N–N": 2.59, "N–Ta": 2.0, "Ta–Ta": 2.71}, "bulk": {"N–N": 2.88, "N–Ta": 2.23, "Ta–Ta": 2.88}}}, "its_electrons": {"method": "r²SCAN", "percent_reflected_at_0.15_eV_below_the_Fermi_level_at_it_and_0.15_eV_above": [62, 85, 82], "least_and_most_Bader_charge_e": {"between_the_crystals": {"Ta": [1.3, 1.87], "N": [-1.68, -1.6]}, "in_the_lower_crystal": {"Ta": 1.66, "N": -1.66}}}, "structure": {"repeat_in_the_plane_A": [[5.8473, 0.0, 0.0], [0.6343, 6.4427, 0.0]], "lower_crystal": {"fills_the_heights_below_A": 3.888, "vectors_A": [[5.8473, 0.0, 0.0], [0.6343, 6.4427, 0.0], [-1.4232, -2.4432, 0.5718]], "atoms_A": [["Ta", 5.208, 6.429, 6.985], ["N", 5.234, 5.135, 8.796]]}, "atoms_between_A": [["Ta", 5.208, 5.76, 4.127], ["N", 3.022, 5.352, 4.222], ["Ta", 3.785, 3.317, 4.699], ["N", 1.598, 2.91, 4.794], ["Ta", 2.361, 0.873, 5.27], ["N", 0.176, 0.467, 5.366], ["Ta", 1.572, 4.874, 5.842], ["N", 5.234, 4.467, 5.938], ["Ta", 5.998, 2.43, 6.416], ["N", 3.81, 2.023, 6.512], ["Ta", 5.209, 6.431, 6.988], ["N", 3.023, 6.023, 7.078], ["Ta", 3.783, 3.986, 7.556], ["N", 1.596, 3.579, 7.657], ["Ta", 2.362, 1.543, 8.136], ["N", 0.176, 1.137, 8.228], ["Ta", 1.567, 5.546, 8.701], ["N", 5.237, 5.141, 8.786], ["Ta", 6.004, 3.092, 9.282], ["N", 3.804, 2.681, 9.378], ["Ta", 4.571, 0.665, 9.865], ["N", 2.392, 0.267, 9.924], ["Ta", 3.782, 4.651, 10.372], ["N", 1.583, 4.255, 10.531], ["Ta", 2.399, 2.196, 11.032], ["N", 0.205, 1.797, 11.124], ["Ta", 1.522, 6.238, 11.578], ["N", 5.21, 5.837, 11.606], ["Ta", 6.01, 3.782, 12.128], ["N", 3.92, 3.352, 12.166], ["N", 2.379, 0.822, 12.673], ["Ta", 4.398, 1.302, 12.953], ["Ta", 3.733, 5.204, 13.108], ["N", 1.327, 3.317, 13.806], ["Ta", 0.56, 5.225, 14.383], ["Ta", 1.341, 1.3, 14.652], ["N", 2.594, 5.68, 14.682], ["N", 3.492, 1.762, 14.936], ["Ta", 2.701, 3.72, 15.47], ["N", 4.831, 4.274, 15.567], ["Ta", 4.116, 6.265, 15.982], ["N", 5.691, 0.233, 16.06], ["Ta", 4.93, 2.25, 16.47], ["N", 1.235, 2.616, 16.612], ["Ta", 0.474, 4.683, 17.15], ["N", 2.675, 5.088, 17.265], ["Ta", 1.271, 0.687, 17.67], ["N", 3.472, 1.097, 17.776], ["Ta", 2.704, 3.119, 18.266], ["N", 4.89, 3.525, 18.362], ["Ta", 4.12, 5.57, 18.842], ["N", 6.308, 5.983, 18.935], ["Ta", 4.91, 1.574, 19.395], ["N", 1.247, 1.974, 19.499], ["Ta", 0.487, 4.011, 19.982], ["N", 2.673, 4.42, 20.082], ["Ta", 1.273, 0.016, 20.549], ["N", 3.46, 0.424, 20.647], ["Ta", 2.699, 2.456, 21.122], ["N", 4.884, 2.862, 21.218], ["Ta", 4.121, 4.901, 21.696], ["N", 6.308, 5.308, 21.792], ["Ta", 4.909, 0.901, 22.265], ["N", 1.248, 1.308, 22.363], ["Ta", 0.486, 3.344, 22.839], ["N", 2.671, 3.751, 22.937]], "upper_crystal": {"fills_the_heights_above_A": 23.174, "vectors_A": [[-5.8473, 0.0, 0.0], [-0.6343, -6.4427, 0.0], [1.4232, 2.4432, 0.5718]], "atoms_A": [["Ta", 1.274, 0.013, 20.553], ["N", 1.248, 1.307, 22.364]]}}, "notes_on_the_results": {"doubts": ["In r²SCAN, PBEsol and LAK: a crystal has few channels. "]}, "run_times": ["r²SCAN relaxation between two leads, in our DFT code (114 atoms): 26 s on one H100.", "r²SCAN transmission in our DFT code (242 atoms): 426 s on one H100.", "PBEsol transmission in our DFT code (242 atoms): 462 s on one H100.", "LAK transmission in our DFT code (242 atoms): 549 s on one H100.", "transmission in our DFT code, with no result as it ran out of memory, 2 runs: 5 to 6 s each on one H100.", "PBEsol+SOC transmission in our DFT code, in which at least one calculation stopped for want of memory, 2 runs: 3 s each on 32 vCPUs (Intel Xeon)."]}